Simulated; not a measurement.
{"formula": "Zr4Rh2N", "space_group": "Fd-3m", "property": "relaxed structure and formation energy", "method": {"name": "r²SCAN", "program": "dft", "known_error": "On alloys and other crystals with few anions or none in our tests, it missed measured formation enthalpies by 0.05 eV per atom and volumes by 1.5% on average. Its competing phases and elements may have used one too. Put on one zero, their energies agreed within 0.13 meV per atom in nine of ten, but about one magnetic run in fifty ended in another state."}, "notes": ["A learned potential took the relaxation's first steps, and DFT finished it. No distortion of lower symmetry was looked for, except any that an order of spins or orbitals brings, so the crystal may be unstable against one.", "The hull is built from a list of measured and predicted phases of these elements, in the same method. Most of those were relaxed by a learned potential and then loosely by DFT, which in a few left the potential's cell as it was.", "In our tests the cohesive energies of 22 transition metals missed by 0.4 eV per atom on average, and a compound carries its elements' errors in proportion.", "The states at the Fermi level are averaged over about 0.1 eV.", "A label such as Zr1 counts that element's sites, in the structure's order.", "The formation energy is relative to ω-Zr (lower in r²SCAN than its usual form), fcc Rh and N₂ molecules.", "Our list of phases has no other structure of this formula, so none was compared."], "values": {"formation_energy_eV_per_atom": -1.106, "energy_above_hull_meV_per_atom": 0, "cohesive_energy_eV_per_atom": 6.6, "band_gap_eV": 0.0, "states_at_fermi_level_per_eV_per_atom": 0.88, "unenhanced_sommerfeld_coefficient_mJ_per_K2_per_mol_of_atoms": 2.08, "density_g_per_cm3": 8.16, "volume_Å3_per_atom": 17.0, "magnetic_order": "none", "dimensions_of_bonding": 3, "is_polar": false, "nearest_neighbours_Å": {"Zr–N": 2.31, "Zr–Rh": 2.74}, "neighbours": {"Zr1": "6 Rh at 2.74 Å and 6 Zr at 3.24 Å [icosahedron]", "Zr2": "2 N at 2.31 Å (144° apart), 4 Rh (2 at 2.80 and 2 at 3.22 Å) and 10 Zr (4 at 3.21, 2 at 3.24 and 4 at 3.31 Å)", "Rh": "9 Zr (3 at 2.74, 3 at 2.80 and 3 at 3.22 Å) and 3 Rh at 3.20 Å", "N": "6 Zr at 2.31 Å [NZr₆ octahedron]"}, "lowest_mixture_of_other_formulas": [{"formula": "Zr3RhN", "space_group": "Cmcm", "share_of_atoms": 0.714, "formation_energy_eV_per_atom": -1.195, "structure_is_from": "Alexandria"}, {"formula": "ZrRh", "space_group": "Pnma", "share_of_atoms": 0.286, "formation_energy_eV_per_atom": -0.871, "structure_is_from": "the Materials Project"}], "energy_above_that_mixture_meV_per_atom": -4}, "structure": {"origin_choice": 2, "cell": {"a": 12.393}, "sites": [["Zr", "16c", 0, 0, 0], ["Zr", "48f", 0.4421, 0.125, 0.125], ["Rh", "32e", 0.2163, 0.2163, 0.2163], ["N", "16d", 0.5, 0.5, 0.5]], "relaxed_in": "r²SCAN", "before_relaxation": {"source": "a calculated one from the Materials Project", "space_group": "Fd-3m", "origin_choice": 2, "cell": {"a": 12.397}, "sites": [["Zr", "16c", 0, 0, 0], ["Zr", "48f", 0.4421, 0.125, 0.125], ["Rh", "32e", 0.2162, 0.2162, 0.2162], ["N", "16d", 0.5, 0.5, 0.5]]}}, "notes_on_the_results": {"notes": ["The relaxed crystal is itself among the listed phases, one from the Materials Project, and the Materials Project or the COD lists a sample in its space group.", "No lower state came from starting with parallel or opposed spins."]}, "run_times": {"relaxation_and_ground_state": ["The learned potential PET-MAD, first guess at the structure, which DFT may not use (28 atoms): 17 s on 4 vCPUs (AMD EPYC).", "r²SCAN single point, 9 runs (28 atoms): from 18 s (4×4×4 k-mesh, light settings) to 50 s (4×4×4 k-mesh, spin-polarised, light settings) on 4 vCPUs (AMD EPYC), summing to 5.5 min.", "r²SCAN single point, 9 runs: from 13 s (28 atoms, 6×6×6 k-mesh) to 59 s (56 atoms, 32 k-points, spin-polarised, light settings) on 16 vCPUs (AMD EPYC), summing to 5.0 min.", "r²SCAN relaxation (28 atoms, 5×5×5 k-mesh, 5 steps): 15 s on 16 vCPUs (AMD EPYC).", "r²SCAN single point with band energies (28 atoms, 5×5×5 k-mesh, bands at 32 k-points): 18 s on 16 vCPUs (AMD EPYC).", "Together these used 1.9 vCPU-hours."]}}